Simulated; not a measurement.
{"formula": "YCo2Zn5", "space_group": "Immm", "property": "plasma frequency and Fermi velocity", "method": {"name": "r²SCAN", "program": "The DFT code and BoltzTraP2 26.3.1", "known_error": "In our tests on 28 metals, its plasma frequencies missed the measured ones by 13% in the median and were mostly too high, most of all in the magnets Fe and FeSn, at 1.7 and 2.6 times the measured."}, "notes": ["BoltzTraP2 interpolated the bands from 755 irreducible k-points. The sums over the Fermi surface are at 300 K, without spin–orbit coupling. The plasma frequency is Drude's, unscreened. All electrons are taken to have one mean free path λ, which isn't calculated. Correlations that make electrons heavier are left out.", "These are the figures of the magnetic order that is given, and can change much with that order.", "The remaining notes are on the crystal's structure and ground state.", "r²SCAN puts the magnetic metals Cr, Fe and Co too low in energy beside many of their compounds, so one that has been made can seem unstable, most of all where that element is among its competing phases.", "r²SCAN can give a metal moments that are too large, or that the real one lacks, and can choose the wrong order."], "structure": {"cell": {"a": 3.695, "b": 7.263, "c": 9.379}, "sites": [["Y", "2a", 0, 0, 0], ["Co", "4j", 0.5, 0, 0.2433], ["Zn", "2d", 0.5, 0, 0.5], ["Zn", "8l", 0, 0.1879, 0.3468]], "relaxed_in": "r²SCAN", "starting_structure": "a calculated one from the Alexandria database"}, "values": {"plasma_frequency_eV": 3.74, "rms_fermi_velocity_1e5_m_per_s": 4.64, "resistivity_times_mean_free_path_1e-16_ohm_m2": 17.1, "lowest_plasma_frequency_eV": 3.18, "highest_plasma_frequency_eV": 4.41, "resistivity_times_mean_free_path_along_best_axis_1e-16_ohm_m2": 12.8, "resistivity_times_mean_free_path_along_worst_axis_1e-16_ohm_m2": 22.3}, "ground_state": {"method": "r²SCAN", "program": "dft", "energy_above_hull_meV_per_atom": 156, "magnetic_order": "antiferromagnetic"}, "notes_on_the_results": {"notes": ["The plasma frequency is 4.41 eV along a, 3.53 along c and 3.18 along b, with a root mean square of 3.74. On their own k-mesh, these sums have 0.39 states per eV and atom at the Fermi level.", "The resistivity times λ is 12.8 × 10⁻¹⁶ Ω m² along a, 19.3 along c and 22.3 along b, with a harmonic mean of 17.1."]}, "run_times": {"this_property": ["r²SCAN single point with band energies, 5 runs (8 atoms, 864 k-points, spin-polarised): from 24 s (bands at 268 k-points) to 93 s (bands at 320 k-points) on 16 vCPUs, summing to 4.4 min.", "BoltzTraP2, band interpolation and Boltzmann transport, 3 runs (8 atoms, 8 bands): from 4 s (114 irreducible k-points) to 7 s (755 irreducible k-points) on 4 vCPUs (AMD EPYC), summing to 15 s.", "Together these used 71 vCPU-minutes."]}}